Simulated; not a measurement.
{"formula": "Ni2SnP", "space_group": "Pnma", "property": "plasma frequency and Fermi velocity", "method": {"name": "r²SCAN", "program": "The DFT code and BoltzTraP2 26.3.1", "known_error": "In our tests on 28 metals, its plasma frequencies missed the measured ones by 13% in the median and were mostly too high, most of all in the magnets Fe and FeSn, at 1.7 and 2.6 times the measured."}, "notes": ["BoltzTraP2 interpolated the bands from 1028 irreducible k-points. The sums over the Fermi surface are at 300 K, without spin–orbit coupling. The plasma frequency is Drude's, unscreened. All electrons are taken to have one mean free path λ, which isn't calculated. Correlations that make electrons heavier are left out."], "values": {"plasma_frequency_eV": 4.45, "rms_fermi_velocity_1e5_m_per_s": 6.07, "resistivity_times_mean_free_path_1e-16_ohm_m2": 15.6, "lowest_plasma_frequency_eV": 3.2, "highest_plasma_frequency_eV": 5.86, "resistivity_times_mean_free_path_along_best_axis_1e-16_ohm_m2": 9.76, "resistivity_times_mean_free_path_along_worst_axis_1e-16_ohm_m2": 25.2}, "structure": {"cell": {"a": 12.931, "b": 3.555, "c": 5.046}, "sites": [["Ni", "4c", 0.0795, 0.25, 0.014], ["Ni", "4c", 0.1133, 0.25, 0.5004], ["Sn", "4c", 0.2941, 0.25, 0.2892], ["P", "4c", 0.4577, 0.25, 0.7862]], "relaxed_in": "r²SCAN", "starting_structure": "a calculated one from the Materials Project"}, "ground_state": {"method": "r²SCAN", "program": "dft", "energy_above_hull_meV_per_atom": 0, "magnetic_order": "none"}, "notes_on_the_results": {"notes": ["The plasma frequency is 5.86 eV along b, 3.86 along a and 3.20 along c, with a root mean square of 4.45. On their own k-mesh, these sums have 0.30 states per eV and atom at the Fermi level.", "The resistivity times λ is 9.76 × 10⁻¹⁶ Ω m² along b, 20.2 along a and 25.2 along c, with a harmonic mean of 15.6."]}, "run_times": {"this_property": ["r²SCAN single point with band energies, 8 runs (16 atoms, 192 k-points): from 16 s (bands at 72 k-points) to 32 s (bands at 514 k-points) on 16 vCPUs, summing to 3.2 min.", "BoltzTraP2, band interpolation and Boltzmann transport, 4 runs (16 atoms): from 4 s (9 bands, 72 irreducible k-points) to 10 s (10 bands, 1,028 irreducible k-points) on 4 vCPUs (AMD EPYC), summing to 25 s.", "Together these used 53 vCPU-minutes."]}}